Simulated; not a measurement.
{"formula": "CsScGeBr6", "space_group": "P312", "property": "band gap", "method": {"name": "HSE06, without phonons or spin–orbit coupling, but for the values that name the coupling", "program": "dft", "known_error": "In our tests on 31 oxides and halides of Zn, Cd, Ga, In, Ge, Sn or Sb, HSE06's gap was nearly always narrower than the measured one, by 0.55 eV on average."}, "notes": ["HSE06's band edges were sought on its k-mesh, at points where the ground state's bands lie at or near their edges, and where its own levels pointed to a narrower gap. So a place that symmetry doesn't fix is usually taken from those bands, and is only rough.", "Coordinates of k are in the reciprocal axes of the conventional cell."], "structure": {"cell": {"a": 7.011, "c": 8.038}, "sites": [["Cs", "1a", 0, 0, 0], ["Sc", "1d", "1/3", "2/3", 0.5], ["Ge", "1f", "2/3", "1/3", 0.5], ["Br", "6l", 0.0143, 0.3723, 0.6923]], "relaxed_in": "r²SCAN+rVV10", "starting_structure": "a calculated one from the Alexandria database"}, "values": {"band_gap_eV": 3.85, "gap_type": "indirect, but nearly direct", "valence_top_at": "near k = (0.37, −0.19, 0.48)", "conduction_bottom_at": "near k = (0.67, −0.33, 0.1)", "least_direct_gap_eV": 3.87, "least_direct_gap_at": "near k = (0.19, 0.19, 0.49)", "band_gap_with_spin_orbit_eV": 3.79}, "ground_state": {"method": "r²SCAN+rVV10", "program": "dft", "energy_above_hull_meV_per_atom": 48, "band_gap_eV": 3.01, "magnetic_order": "none"}, "notes_on_the_results": {"notes": ["The gap with spin–orbit coupling is HSE06's, less the 0.06 eV that the coupling takes from the gap in r²SCAN on this structure."]}, "run_times": {"this_property": ["HSE06 single point with band energies (9 atoms, 3×3×3 k-mesh, bands at 8 k-points): 23 s on 16 vCPUs (AMD EPYC).", "r²SCAN single point, 2 runs (9 atoms): 4 s (48 k-points) and 7 s (150 k-points) on 4 vCPUs (AMD EPYC).", "r²SCAN single point with band energies, 2 runs (9 atoms, 48 k-points): 8 s (bands at 40 k-points) and 10 s (bands at 42 k-points) on 4 vCPUs (AMD EPYC).", "r²SCAN+SOC single point with band energies (9 atoms, 48 k-points, with a search for the band edges over many further k-points): 20 s on 16 vCPUs (Intel Xeon).", "Together these used 13 vCPU-minutes.", "Of these, the runs added for a study of the band edges with spin–orbit coupling (methods run: r²SCAN, r²SCAN+SOC) used 7.3 vCPU-minutes.", "A calculation may also rest on runs that weren't added for it."]}}